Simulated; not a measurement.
{"formula": "Al2SiSe", "space_group": "I-42d", "property": "orbital make-up of the electronic states", "method": {"name": "r²SCAN, with Löwdin's projections of the states", "program": "our DFT code", "known_error": "In our tests on 61 crystals, our DFT code and VASP agreed within 0.05 eV on a centre and 1 point on a share nine times in ten, but another choice of orbitals often changes a share by 10 to 60% of itself, and typically moves a centre by 0.1 eV, or by 0.3 for an early metal's d and 0.7 for a metal's p."}, "notes": ["Our DFT code projects the states on free atoms' orbitals, made orthogonal by Löwdin's method, and our own script averages over energy, so counts and shares are approximate.", "A shell's centre is the mean energy of the middle 80% of its filled states, over all its element's atoms, and its marks are the means around their 10% and 90% points. Its count includes its share of the bonds, so a formally empty shell has one too.", "Energies are from the valence-band top, and states are counted down to −17 eV. A shell may have gaps between its marks, so its centre is a mean and needn't be a level. Weight in a distant band can pull a mark far out, and the centre too.", "The shares of the highest filled and the lowest empty state are means over any states that are degenerate with them. Those within 0.3 eV can differ, since a flatter band nearby can outweigh that state.", "The rest of the states lies in shells that aren't named, such as most elements' outer s, or in no orbital, as between the atoms.", "These states are calculated without spin–orbit coupling, which would split Se 4p.", "The remaining notes are on the crystal's structure and ground state.", "The gap in r²SCAN is typically 20 to 30% too narrow, by our tests."], "values": {"filled_shells": {"Al 3p": {"electrons_per_atom": 1.7, "centre_eV": null, "lower_mark_eV": null, "upper_mark_eV": -0.5}, "Si 3p": {"electrons_per_atom": 3.3, "centre_eV": -1.71, "lower_mark_eV": -4.9, "upper_mark_eV": -0.3}, "Se 4p": {"electrons_per_atom": 4.5, "centre_eV": -3.9, "lower_mark_eV": -5.6, "upper_mark_eV": -1.5}}, "shares_within_0.3_eV_of_the_valence_band_top_percent": {"Si 3p": 54, "Al 3p": 25, "Se 4p": 16, "the rest": 5}, "shares_within_0.3_eV_of_the_conduction_band_bottom_percent": {"Al 3p": 66, "Se 4p": 2, "Si 3p": 2, "the rest": 30}, "shares_of_the_highest_filled_state_percent": {"Si 3p": 57, "Al 3p": 21, "Se 4p": 18, "the rest": 5}, "shares_of_the_lowest_empty_state_percent": {"Al 3p": 70, "Se 4p": 1, "the rest": 29}}, "structure": {"cell": {"a": 5.702, "c": 11.528}, "sites": [["Al", "8d", 0.2298, 0.25, 0.125], ["Si", "4a", 0, 0, 0], ["Se", "4b", 0, 0, 0.5]], "relaxed_in": "r²SCAN", "starting_structure": "a calculated one from the Alexandria database"}, "ground_state": {"method": "r²SCAN", "program": "our DFT code", "energy_above_hull_meV_per_atom": 71, "magnetic_order": "none"}, "notes_on_the_results": {"notes": ["Part of Al 3p lies far down, among the s bands, which pull its lower mark down to −11.1 eV, and can pull its centre too, which comes out at −3.73 eV, so neither is given as a value."]}, "run_times": {"this_property": ["Our DFT code, r²SCAN single point with density of states (8 atoms, 5×5×5 k-mesh, 11×11×11 k-mesh for the density of states): 12 s on 16 vCPUs (AMD EPYC)."]}}